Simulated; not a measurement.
{"formula": "Mg4RhAg2", "space_group": "R-3m", "property": "optical response and colour of a metal", "method": {"name": "r²SCAN", "program": "dft", "known_error": "In our tests on 21 metals, its reflectance near 633 nm missed the measured one by 4 percentage points in the median, but by 19 to 28 in copper, TiN and AuAl₂, and in an earlier test by 38 in VN."}, "notes": ["The spectrum is that of independent particles, without local fields or spin–orbit coupling. The free electrons' damping isn't calculated, but taken as 0.1 eV. The transitions between bands are smeared by 0.1 eV, and their lifetimes, which would smooth peaks and dips, are left out.", "A reflectance is a flat surface's at normal incidence, and the colour is that of its mirror reflection in daylight. They and ε are means over polarisations. The film is free-standing and has that mean ε, and the sunlight is AM1.5G. The sphere is far smaller than the wavelength, and a value for a range is a mean over photon energy.", "r²SCAN puts the filled d bands of Ag too high, so any transitions from them begin too low, in a true metal by some tenths of an eV.", "The lowest plasmon is taken as the first energy at which ε₁ rises through zero with an ε₂ under 2, or under 5 if that zero is sharp. The strongest peak of energy loss can lie far higher. Over 8 eV ε₁ often grazes zero, so the plasmon can be many eV wide, and another zero could have counted. Its energy hasn't been tested against measurement."], "structure": {"cell": {"a": 4.514, "c": 22.326}, "sites": [["Mg", "6c", 0, 0, 0.1254], ["Mg", "6c", 0, 0, 0.3745], ["Rh", "3a", 0, 0, 0], ["Ag", "6c", 0, 0, 0.2532]], "relaxed_in": "r²SCAN", "starting_structure": "a calculated one from the Alexandria database"}, "values": {"unscreened_plasma_energy_of_free_electrons_eV": 5.62, "least_unscreened_plasma_energy_over_polarisations_eV": 4.95, "polarisation_of_plasmon_and_onset": "across c", "lowest_plasmon_eV": 10.52, "interband_onset_eV": null, "reflectance_percent": {"450 nm": 64, "550 nm": 67, "633 nm": 68, "650 nm": 67}, "permittivity_at_633_nm": {"ε1": -12, "ε2": 18}, "interband_ε2": {"0.5 eV": 73, "0.75 eV": 36, "1 eV": 26, "1.25 eV": 22, "1.5 eV": 16, "2 eV": 16, "3 eV": 7.0, "5 eV": 3.1}, "plasmonic_quality_−ε1/ε2_at_633_nm": 0.69, "colour_CIELAB": {"L*": 85, "a*": 1, "b*": 3, "C*": 3}, "sunlight_absorbed_by_an_opaque_piece_percent": 30, "daylight_through_a_10_nm_film_percent": 29, "width_of_hyperbolic_range_eV": 0.0, "absorption_of_a_small_sphere_in_water_um2_per_um3": {"400 to 700 nm": 22, "700 to 1350 nm": 5.3}, "mean_interband_ε2_from_800_to_2500_nm": 30}, "ground_state": {"method": "r²SCAN", "program": "dft", "energy_above_hull_meV_per_atom": 62, "magnetic_order": "none"}, "notes_on_the_results": {"notes": ["The free electrons' plasma energy is 5.62 eV (5.9 across c and 4.9 along c). The plasmon is given for light polarised across c, where the crystal conducts best. With the transitions between bands, the lowest plasmon lies at 10.52 eV, where that polarisation's ε₁ rises through zero and ε₂, with the free electrons' part, is 1.2.", "For light polarised across c, the ε₂ of the transitions between bands is already over 1 at 0.3 eV, the lowest energy that is looked at, so no onset is given. A clear window, in which it stays under 1 just above the plasmon, is looked for only where the plasmon lies under 5 eV.", "At 633 nm, depending on the polarisation, it reflects 70% across c and 64% along c, a contrast of 5 points by the unrounded values.", "The absorption of a small sphere of it in water has no strong, clear peak between 0.5 and 5 eV, but rises to 120 μm² per μm³ by 5 eV. The sphere's plasmon needs ε₁ near −3.5 and a small ε₂."]}, "run_times": {"this_property": ["r²SCAN single point with independent-particle optics (7 atoms, 500 k-points, 93 bands, k·p interpolation between the k-points): 52 s on 4 vCPUs (AMD EPYC)."]}}